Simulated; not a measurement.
{"formula": "LiSbF6", "space_group": "R-3", "property": "infrared spectrum", "method": {"name": "r²SCAN, from the harmonic vibrations at Γ and the Born charges", "program": "dft", "known_error": "In our tests of r²SCAN on 200 measured infrared and Raman lines of 41 crystals, half of the frequencies were within 1.6% and nine in ten within 7%, soft ones worst, but no intensity was compared with a measurement."}, "notes": ["By symmetry, the optical modes are 3Ag + 3Eg, seen in Raman spectra alone; and 4Au + 4Eu, seen in infrared spectra alone.", "Only a few kinds of bond are examined in naming a mode's motion, so it may also stretch others.", "The lines are at their harmonic, transverse frequencies. Stability away from Γ wasn't calculated. Intensities are areas, averaged over directions and for a mole of the formula as it's written. A relative one has the largest as 100, and is null where symmetry forbids the line. Brackets give the direction of the field that is absorbed. Only the main shares of the kinetic energy are given.", "The values leave out spin–orbit coupling.", "The remaining notes are on the crystal's structure and ground state.", "The gap of a halide in r²SCAN is typically 25 to 35% too narrow, by our tests."], "caution": "The crystal's structure or ground state is in some doubt; see the notes after the results.", "structure": {"cell": {"a": 5.09, "c": 13.609}, "sites": [["Li", "3a", 0, 0, 0], ["Sb", "3b", 0, 0, 0.5], ["F", "18f", 0.0113, 0.3856, 0.2471]], "relaxed_in": "r²SCAN", "starting_structure": "a calculated one from the Materials Project"}, "values": {"infrared_active_lines": 8, "strongest_line_cm-1": 638, "its_intensity_km_per_mol": 508, "total_intensity_km_per_mol": 1842, "highest_polar_longitudinal_frequency_cm-1": 700, "lines": [{"frequency_cm-1": 103, "symmetry": "Eg", "relative_intensity": null, "raman_active": true, "kinetic_energy": "F 100%", "motion": "turns SbF₆ groups"}, {"frequency_cm-1": 142, "symmetry": "Ag", "relative_intensity": null, "raman_active": true, "kinetic_energy": "F 100%", "motion": "turns SbF₆ groups"}, {"frequency_cm-1": 178, "symmetry": "Eu (⊥ c)", "relative_intensity": 4, "raman_active": false, "kinetic_energy": "F 98%", "motion": "bends SbF₆ groups"}, {"frequency_cm-1": 209, "symmetry": "Au (∥ c)", "relative_intensity": 0, "raman_active": false, "kinetic_energy": "F 98%", "motion": "bends SbF₆ groups"}, {"frequency_cm-1": 239, "symmetry": "Au (∥ c)", "relative_intensity": 53, "raman_active": false, "kinetic_energy": "F 64%, Sb 19%, Li 17%", "motion": "bends SbF₆ groups"}, {"frequency_cm-1": 250, "symmetry": "Eu (⊥ c)", "relative_intensity": 77, "raman_active": false, "kinetic_energy": "F 58%, Li 22%, Sb 21%", "motion": "bends SbF₆ groups"}, {"frequency_cm-1": 288, "symmetry": "Eg", "relative_intensity": null, "raman_active": true, "kinetic_energy": "F 100%", "motion": "bends SbF₆ groups"}, {"frequency_cm-1": 291, "symmetry": "Ag", "relative_intensity": null, "raman_active": true, "kinetic_energy": "F 100%", "motion": "bends SbF₆ groups"}, {"frequency_cm-1": 328, "symmetry": "Eu (⊥ c)", "relative_intensity": 57, "raman_active": false, "kinetic_energy": "Li 75%, F 17%"}, {"frequency_cm-1": 335, "symmetry": "Au (∥ c)", "relative_intensity": 21, "raman_active": false, "kinetic_energy": "Li 78%"}, {"frequency_cm-1": 555, "symmetry": "Eg", "relative_intensity": null, "raman_active": true, "kinetic_energy": "F 100%", "motion": "stretches Sb–F antisymmetrically"}, {"frequency_cm-1": 638, "symmetry": "Eu (⊥ c)", "relative_intensity": 100, "raman_active": false, "kinetic_energy": "F 80%, Sb 20%", "motion": "stretches Sb–F antisymmetrically"}, {"frequency_cm-1": 641, "symmetry": "Au (∥ c)", "relative_intensity": 50, "raman_active": false, "kinetic_energy": "F 79%, Sb 21%", "motion": "stretches Sb–F antisymmetrically"}, {"frequency_cm-1": 644, "symmetry": "Ag", "relative_intensity": null, "raman_active": true, "kinetic_energy": "F 100%", "motion": "stretches Sb–F symmetrically"}]}, "ground_state": {"method": "r²SCAN", "program": "dft", "energy_above_hull_meV_per_atom": 0, "magnetic_order": "none"}, "notes_on_the_results": {"notes": ["The Born charges, as means over directions and each element's atoms, are 1.22 for Li, 4.06 for Sb and −0.88 for F. A line's dipole needn't follow from the mean Born charges, since their principal values run from −1.35 to −0.63 for F.", "The remaining notes are on the crystal's structure and ground state.", "Learned potentials relaxed some other structures of this formula and put them higher, and DFT didn't calculate them, so one may still be lower."]}, "run_times": {"this_property": ["r²SCAN DFPT Γ-point phonons, permittivity and Born charges with their ground state (8 atoms, 98 k-points, further k-points of its own for the field's response): 11 s on 16 vCPUs (AMD EPYC)."]}}